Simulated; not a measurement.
{"formula": "TlV2(P2O7)2", "space_group": "P-1", "property": "effective masses", "method": {"name": "r²SCAN+U without spin–orbit coupling or phonons, as the bare bands' conductivity masses, averaged over each edge's carriers at 300 K", "program": "The DFT code and BoltzTraP2 26.3.1"}, "notes": ["A carrier's mass is the harmonic mean over directions.", "The distance to the next band is the least at one k-point, among the states within 0.1 eV of the edge.", "A density-of-states mass is that of one band with both spins which would hold as many carriers.", "The moments are held in their order, which a real crystal may have lost at 300 K. Another order, even of nearly the same energy, can halve or double a heavy mass.", "Values are capped at 50 mₑ. A heavier mass is only rough, and the interpolation's noise can make it far too light.", "These masses can depend strongly on the U, and with the same U two codes differed by a quarter in one of our tests. Real carriers in such a crystal may hop as small polarons, which are left out.", "Coordinates of k are in the reciprocal axes of the conventional cell.", "The remaining notes are on the crystal's structure and ground state.", "In our tests on oxides, the gap in r²SCAN with a U missed measured ones by 0.5 eV on average, and was about as often too wide as too narrow.", "r²SCAN+U can choose the wrong magnetic order, or give one to a crystal that really has none."], "caution": "Some of these results are doubtful; see the notes after them.", "values": {"electron_mass_mₑ": 4.5, "electron_masses_by_direction_mₑ": {"at 3° from a": 1.6, "at 3° from the normal to the ac plane": 18, "normal to the ab plane": "over 50"}, "electron_density_of_states_mass_mₑ": 4.8, "effective_density_of_conduction_states_at_300_K_per_cm3": 2.7e+20, "conduction_bottom_at": "zone-boundary point k = (0, 0.5, −0.5)", "distance_to_the_next_conduction_band_of_its_spin_eV": 0.1, "distance_to_the_conduction_bottom_of_the_other_spin_eV": 0.93, "hole_mass_mₑ": 7.9, "hole_masses_by_direction_mₑ": {"at 13° from [1−11]": 5.4, "at 25° from [10−1]": 9.2, "at 23° from [111]": 12}, "hole_density_of_states_mass_mₑ": 3.6, "effective_density_of_valence_states_at_300_K_per_cm3": 1.7e+20, "valence_top_at": "zone-boundary point k = (0, 0.5, 0)", "distance_to_the_next_valence_band_of_its_spin_eV": 0.04, "distance_to_the_valence_top_of_the_other_spin_eV": 1.14}, "structure": {"cell": {"a": 4.803, "b": 7.239, "c": 7.904, "alpha": 91.15, "beta": 92.35, "gamma": 104.89}, "sites": [["Tl", "1a", 0, 0, 0], ["V", "1b", 0, 0, 0.5], ["V", "1e", 0.5, 0.5, 0], ["P", "2i", -0.0183, 0.3853, 0.2489], ["P", "2i", 0.384, 0.7588, 0.3064], ["O", "2i", 0.087, 0.7971, 0.6589], ["O", "2i", 0.1493, 0.3674, 0.0887], ["O", "2i", 0.1979, 0.8992, 0.3148], ["O", "2i", 0.1919, 0.5528, 0.3618], ["O", "2i", 0.2873, 0.5509, 0.8029], ["O", "2i", 0.3572, 0.1929, 0.5726], ["O", "2i", 0.458, 0.7318, 0.1205]], "relaxed_in": "r²SCAN+U (U = 1 eV on V)", "starting_structure": "a guess, made by putting other elements into another crystal's structure, and relaxing or resizing it with learned potentials"}, "ground_state": {"method": "r²SCAN+U", "program": "dft", "energy_above_hull_meV_per_atom": 0, "magnetic_order": "ferromagnetic"}, "notes_on_the_results": {"notes": ["The conduction band comes within 0.02 eV of its bottom at the zone-boundary point k = (0, 0.5, 0) too.", "Electrons, whose edge lies at the zone-boundary point k = (0, 0.5, −0.5): 1.65 mₑ at 3° from a, 18.4 at 3° from the normal to the ac plane and 200 normal to the ab plane, with a harmonic mean of 4.50. Their band comes within 0.02 eV of that edge at the zone-boundary point k = (0, 0.5, 0), where the gap counts as direct. Their density-of-states mass, that of one band with both spins which would hold as many carriers as all their valleys do, is 4.84 mₑ. At the edge's own wavevector, the next band of its spin lies 0.20 eV higher. Among the states within 0.1 eV of the edge, that vertical distance falls to about 0.10 eV. The other spin's edge lies about 0.93 eV higher.", "The gap of these bands, 0.38 eV, is well under HSE06's, 1.60, but HSE06 can overstate the gaps of such compounds, so either may be the nearer.", "The real crystal may be a metal, without these band edges."], "on_the_method": {"known_error": "We have no test on magnets or on bands as narrow as its electrons' and holes', whose masses depend strongly on the functional and the U, and whose real carriers often hop as small polarons."}}, "run_times": {"this_property": ["r²SCAN+U single point with band energies, 5 runs (21 atoms, 176 k-points, spin-polarised): from 49 s (bands at 270 k-points) to 82 s (bands at 300 k-points) on 16 vCPUs (Intel Xeon), summing to 5.5 min.", "BoltzTraP2, band interpolation and Boltzmann transport (21 atoms, 4 bands, 640 irreducible k-points): 8 s on 4 vCPUs (Intel Xeon).", "Together these used 88 vCPU-minutes."]}}